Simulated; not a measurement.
{"formula": "Y2InP", "space_group": "R-3m", "property": "Bader charges", "method": {"name": "r²SCAN+rVV10, with Bader's analysis of the density", "program": "our DFT code", "known_error": "In our tests on over 100 crystals, our DFT code's and VASP's mean charges of an element differed by 0.01 e in the median, and by about 0.3 e at most, in perchlorates, where our DFT code's match a calculation with all the electrons."}, "notes": ["A Bader charge is not an oxidation state: in a salt it's usually smaller, and in an alloy it also counts how the atoms share the space.", "Our own script averages the atoms' charges, and gives any maximum of the density on a bond between two like atoms of a non-metal or metalloid to those atoms.", "Electrons between the atoms, as in an electride, count as an atom's unless the density has a maximum there."], "structure": {"cell": {"a": 3.904, "c": 23.641}, "sites": [["Y", "6c", 0, 0, 0.2347], ["In", "3a", 0, 0, 0], ["P", "3b", 0, 0, 0.5]], "relaxed_in": "r²SCAN+rVV10", "starting_structure": "a calculated one from the Alexandria database"}, "values": {"mean_charges_e": {"Y": 1.67, "In": -1.37, "P": -1.98}, "mean_basin_volumes_Å3": {"Y": 16.9, "In": 40.4, "P": 29.9}}, "ground_state": {"method": "r²SCAN+rVV10", "program": "our DFT code", "energy_above_hull_meV_per_atom": 76, "magnetic_order": "none"}, "run_times": {"this_property": ["Our DFT code, r²SCAN+rVV10 single point with Bader charges (4 atoms, 2,646 k-points): 24 s on 4 vCPUs (AMD EPYC)."]}}